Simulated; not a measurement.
{"formula": "KNd(SO4)2·H2O", "space_group": "P2_1/c", "property": "point defect", "of": {"defect": "Co on Nd's site"}, "method": {"name": "r²SCAN supercell at one k-point, searched from several starting structures in PBEsol, corrected for its size, and set against HSE06's band edges", "program": "VASP 6.6.1, with our DFT code for the band edges and the permittivity, and pydefect 0.10.1 for the correction", "known_error": "Twenty-nine levels of Ti to Cu, nearly all in tetrahedral semiconductors, were 0.2 eV from measured ones on average, but both in gaps of over 3.5 eV were 0.8 too high; formation energies were 0.5 eV off for Schottky and Frenkel pairs, nearly all in halides, and a like calculation of neutral oxygen vacancies was 0.8 eV off."}, "notes": ["Charges from +2 to −2 were calculated, in a supercell of 120 atoms whose images lie 10.5 Å apart. There, at one mean-value k-point, away from Γ, VASP relaxed 31 defect structures with PBEsol, and then, with r²SCAN, the best at each charge that the defect held. A relaxation stops, often at its first step in the second functional, once it is predicted to gain under 4 meV more in the first or 8 meV in the second, and that gain is counted. One that runs out of steps may have up to 50 meV left. The size correction (after Kumagai and Oba) uses a static permittivity of 6.6 to 8.0 by axis.", "An electron that might trap itself beside it wasn't sought. Only the nearest neighbours are listed, so longer bonds may be left out.", "The remaining notes are on the crystal's structure and ground state.", "Nd is calculated as trivalent, with its 4f electrons held in the core, so their moment and levels are left out. Its PAW file is pslibrary's, regenerated with an added f projector that was set by agreement with VASP.", "The gap in r²SCAN is usually too narrow, but the 4f levels that are left out, above all Pr's and Tb's, can really lie inside a wide gap, and make the real one narrower still."], "caution": "Some of these results are doubtful; see the notes after them.", "structure": {"cell": {"a": 10.061, "b": 8.497, "c": 10.285, "beta": 118.18}, "sites": [["K", "4e", 0.2149, 0.1845, 0.1907], ["Nd", "4e", 0.2653, 0.6602, 0.0363], ["H", "4e", 0.2734, 0.5147, 0.4254], ["H", "4e", 0.4015, 0.4937, 0.5868], ["S", "4e", 0.0467, 0.6313, 0.1771], ["S", "4e", 0.4822, 0.687, 0.8923], ["O", "4e", 0.0483, 0.746, 0.0688], ["O", "4e", 0.0668, 0.7112, 0.3122], ["O", "4e", 0.0994, 0.049, 0.3868], ["O", "4e", 0.1743, 0.5211, 0.2113], ["O", "4e", 0.3027, 0.5412, 0.5278], ["O", "4e", 0.3329, 0.6082, 0.8333], ["O", "4e", 0.4036, 0.0831, 0.6128], ["O", "4e", 0.4671, 0.6742, 0.2983], ["O", "4e", 0.4755, 0.2634, 0.9555]], "relaxed_in": "r²SCAN", "starting_structure": "a calculated one from the Materials Project"}, "values": {"stable_charges": null, "transition_levels": null, "formation_energy_with_fermi_level_at_valence_band_top_eV": null, "formation_energy_with_fermi_level_in_mid_gap_eV": null}, "ground_state": {"method": "r²SCAN", "program": "our DFT code", "energy_above_hull_meV_per_atom": 2, "magnetic_order_without_4f_moments": "none"}, "notes_on_the_results": {"notes": ["The band edges are HSE06's, by our DFT code, 7.5 eV apart. Aligned by the mean electrostatic potential, HSE06's valence-band top lies 0.83 eV below r²SCAN's, and its conduction-band bottom 0.33 eV above r²SCAN's, whose gap is 6.37 eV with the supercell's settings. The 4f electrons of Nd are held in the core, so any band edge, level or trapping that they would bring is left out. Unless it is said below, a deep level stays put while those edges move, so its depth changes by that edge's shift.", "The defect's levels aren't settled, since at a charge of +2, 0 and −2 a run didn't finish or didn't settle.", "The study goes on without counting those runs of the defect, so none of the numbers below is settled. As the Fermi level rises through the gap, the defect's charge goes from +1 to 0, then −1, then −2. (+1/0) lies 0.83 eV above the valence-band top and 6.70 eV below the conduction-band bottom. (0/−1) lies 2.11 eV above the valence-band top and 5.42 eV below the conduction-band bottom. (−1/−2) lies 6.06 eV above the valence-band top and 1.47 eV below the conduction-band bottom.", "At a charge of 0, with four unpaired electrons and 79% of the atoms' spin on one Co, it has 6 O at 1.84 to 2.25 Å, where Nd had 9 O at 2.41 to 2.65 Å (of which 3 O are now 3.47 to 3.91 Å away), and lies 1.0 Å off the site, and 2 H atoms have moved 1.9 to 2.2 Å towards the defect's site. At a charge of −1, with three unpaired electrons and 92% of the atoms' spin on one Co, it has 6 O at 1.97 to 2.28 Å, where Nd had 9 O at 2.41 to 2.65 Å (of which 3 O are now 3.32 to 3.72 Å away), and lies 0.9 Å off the site, and 2 H atoms have moved 1.6 to 1.9 Å towards the defect's site. At a charge of +1, with one unpaired electron and 74% of the atoms' spin on one Co, it has 6 O at 1.77 to 1.97 Å, where Nd had 9 O at 2.41 to 2.65 Å (of which 3 O are now 3.38 to 4.03 Å away), and lies 1.1 Å off the site, and 2 H atoms have moved 2.1 to 2.4 Å towards the defect's site. At a charge of −2, with two unpaired electrons and 97% of the atoms' spin on one Co, it has 5 O at 2.17 to 2.29 Å and 2 H at 2.60 Å, where Nd had 9 O at 2.41 to 2.65 Å (of which 4 O are now 2.75 to 3.46 Å away), and lies 0.6 Å off the site, and one H atom has moved 1.1 Å towards the defect's site.", "Formation energy, not settled: 0.10 eV with the Fermi level in mid-gap (0.92 eV at the valence-band top and −5.14 eV at the conduction-band bottom), under the conditions of growth that favour the defect most, with chemical potentials, counted from the elements at 0 K, of −1.88 eV for Co and −9.68 eV for Nd, in equilibrium with O₂ gas at 1000 K and 1 bar, solid H₂O from the Materials Project, solid KNd(SO₄)₂ from the Materials Project, solid (H₅O₂)₂(SO₄)·4H₂O from the Materials Project, solid CoSO₄·6H₂O from the Materials Project and solid K₂Co(SO₄)₂·6H₂O from the Materials Project. Where the energy is below zero, the defect would form until it had moved the Fermi level. These energies put the crystal 2 meV per atom above its competing phases of other formulas, which is within the functional's error, so it is taken as level with them, which narrows the chemical potentials' range or fixes them.", "At a charge of 0 the defect can capture an electron from the conduction-band bottom, which frees 5.42 eV. Its luminescence isn't settled, since its levels aren't, so these numbers are only for information. The atoms then move, by 3.1 amu^½ Å in mass-weighted distance, and give 1.28 eV to phonons, so the emission peaks at 4.14 eV. Of that relaxation, 0.43 eV is the correction for the cell's size, mostly for the ions' polarisation beyond it. The motion and its forces are only those within the cell. By the forces that set off that motion, the phonons' mean energy is 137 meV, and so the Huang–Rhys factor is 9.4. That makes the band 0.99 eV wide at half its height in the cold, and 0.99 eV at 300 K. The two states' parabolas cross 3.4 eV up, which is the classical barrier to capture without light. Any error in HSE06's gap passes into these energies.", "At a charge of +2, 0, −1 and −2 at least one starting structure didn't settle, or rearranged the whole cell, and is left out. Where Co has a partly filled d or f shell, its levels are less sure, since r²SCAN misplaces such a shell."]}, "run_times": {"this_property": ["Our DFT code, r²SCAN single point (60 atoms, 16 k-points): 17 s on 16 vCPUs (Intel Xeon).", "Our DFT code, HSE06 single point (60 atoms, 8 k-points): 2.2 min on 32 vCPUs (AMD EPYC).", "Our DFT code, r²SCAN single point with band energies (60 atoms, 36 k-points, bands at 4 k-points): 14 s on 16 vCPUs (AMD EPYC).", "Our DFT code, r²SCAN DFPT Γ-point phonons, permittivity and Born charges with their ground state (60 atoms, 16 k-points): 63 min on 16 vCPUs (AMD EPYC).", "pydefect, finite-size charge corrections, 25 runs: 2 to 4 s each on 4 vCPUs, summing to 57 s.", "Its runs, timed or not, include those on the perfect crystal, and any on an element, but not those behind its hull of competing phases."]}}